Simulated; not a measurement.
{"formula": "FeRhF6", "space_group": "R-3", "property": "Bader charges", "method": {"name": "r²SCAN+U (U = 2.5 eV on Fe), with Bader's analysis of the density", "program": "our DFT code", "known_error": "In our tests on over 100 crystals, our DFT code's and VASP's mean charges of an element differed by 0.01 e in the median, and by about 0.3 e at most, in perchlorates, where our DFT code's match a calculation with all the electrons."}, "notes": ["A Bader charge is not an oxidation state: in a salt it's usually smaller, and in an alloy it also counts how the atoms share the space.", "Our own script averages the atoms' charges, and gives any maximum of the density on a bond between two like atoms of a non-metal or metalloid to those atoms.", "The remaining notes are on the crystal's structure and ground state.", "In our tests on five chlorides and bromides, the gap in r²SCAN with a U was up to 1.5 eV too narrow. We have tested no fluoride, whose gap may be several eV too narrow.", "r²SCAN+U can choose the wrong magnetic order, or give one to a crystal that really has none."], "values": {"mean_charges_e": {"Fe": 2.15, "Rh": 1.76, "F": -0.65}, "mean_basin_volumes_Å3": {"Fe": 7.3, "Rh": 11.7, "F": 13.0}}, "structure": {"cell": {"a": 4.967, "c": 13.601}, "sites": [["Fe", "3a", 0, 0, 0], ["Rh", "3b", 0, 0, 0.5], ["F", "18f", 0.0028, 0.3598, 0.7489]], "relaxed_in": "r²SCAN+U (U = 2.5 eV on Fe)", "starting_structure": "a calculated one from the Alexandria database"}, "ground_state": {"method": "r²SCAN+U", "program": "our DFT code", "energy_above_hull_meV_per_atom": 22, "magnetic_order": "ferromagnetic"}, "run_times": {"this_property": ["Our DFT code, r²SCAN+U single point with Bader charges (8 atoms, 8×8×8 k-mesh, spin-polarised): 38 s on 4 vCPUs (AMD EPYC)."]}}